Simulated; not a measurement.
{"formula": "C14H14F3NO2", "space_group": "P-1", "property": "effective masses", "method": {"name": "r²SCAN+rVV10 without spin–orbit coupling or phonons, as the bare bands' conductivity masses, averaged over each edge's carriers at 300 K", "program": "The DFT code and BoltzTraP2 26.3.1", "known_error": "We have no test on crystals of molecules or on bands as narrow as its electrons', whose masses depend strongly on the functional, and whose real carriers often hop as small polarons."}, "notes": ["A carrier's mass is the harmonic mean over directions.", "The distance to the next band is the least at one k-point, among the states within 0.1 eV of the edge.", "A density-of-states mass gives the effective density of states at 300 K, and can lie under the conductivity mass where a band isn't parabolic.", "Values are capped at 50 mₑ. A heavier mass is only rough, and the interpolation's noise can make it far too light.", "Coordinates of k are in the reciprocal axes of the conventional cell.", "The remaining notes are on the crystal's structure and ground state.", "In a crystal of molecules, the gap in r²SCAN+rVV10 was typically 35 to 45% narrower than by G₀W₀ in our tests."], "values": {"electron_mass_mₑ": 7.8, "electron_masses_by_direction_mₑ": {"at 8° from b": 5.0, "at 8° from the normal to the bc plane": 7.1, "at 5° from c": 24}, "electron_density_of_states_mass_mₑ": 6.2, "effective_density_of_conduction_states_at_300_K_per_cm3": 3.9e+20, "conduction_bottom_at": "zone-boundary point k = (0.5, −0.5, 0)", "distance_to_the_next_conduction_band_eV": 0.01, "hole_mass_mₑ": 2.3, "hole_masses_by_direction_mₑ": {"along [110]": 1.1, "at 11° from [1−10]": 2.5, "normal to the ab plane": "over 50"}, "hole_density_of_states_mass_mₑ": 2.9, "effective_density_of_valence_states_at_300_K_per_cm3": 1.2e+20, "valence_top_at": "zone-boundary point k = (0.5, −0.5, 0.5)", "distance_to_the_next_valence_band_eV": 0.13}, "structure": {"cell": {"a": 6.326, "b": 7.562, "c": 13.859, "alpha": 95.72, "beta": 93.47, "gamma": 112.64}, "sites": [["C", "2i", 0.007, 0.206, 0.1817], ["C", "2i", 0.0598, 0.3338, 0.099], ["C", "2i", 0.0819, 0.762, 0.5571], ["C", "2i", 0.0768, 0.0072, 0.8601], ["C", "2i", 0.0975, 0.1473, 0.7835], ["C", "2i", 0.1172, 0.8176, 0.465], ["C", "2i", 0.1876, 0.628, 0.7031], ["C", "2i", 0.2298, 0.6922, 0.6038], ["C", "2i", 0.2991, 0.8034, 0.4177], ["C", "2i", 0.3425, 0.0852, 0.8749], ["C", "2i", 0.3554, 0.2583, 0.8208], ["C", "2i", 0.3939, 0.9361, 0.8114], ["C", "2i", 0.4121, 0.6787, 0.5566], ["C", "2i", 0.446, 0.7333, 0.4638], ["H", "2i", -0.014, 0.226, 0.7889], ["H", "2i", -0.011, 0.0317, 0.9218], ["H", "2i", 0.0021, 0.8734, 0.4303], ["H", "2i", 0.0169, 0.5129, 0.6995], ["H", "2i", 0.0618, 0.2292, 0.4068], ["H", "2i", 0.0706, 0.0722, 0.7096], ["H", "2i", 0.2904, 0.199, 0.2401], ["H", "2i", 0.3147, 0.5722, 0.7275], ["H", "2i", 0.3278, 0.8506, 0.3465], ["H", "2i", 0.3853, 0.3856, 0.8728], ["H", "2i", 0.4345, 0.1161, 0.9477], ["H", "2i", 0.4101, 0.2769, 0.5717], ["H", "2i", 0.4796, 0.2984, 0.7673], ["H", "2i", 0.4715, 0.3746, 0.4076], ["O", "2i", 0.1976, 0.2777, 0.2508], ["O", "2i", 0.4129, 0.048, 0.2084], ["N", "2i", 0.196, 0.7842, 0.7766], ["F", "2i", 0.1054, 0.5192, 0.1314], ["F", "2i", 0.1197, 0.7267, 0.9712], ["F", "2i", 0.2429, 0.3285, 0.0562]], "relaxed_in": "r²SCAN+rVV10", "starting_structure": "a measured one from the Crystallography Open Database"}, "ground_state": {"method": "r²SCAN+rVV10", "program": "dft", "energy_above_hull_meV_per_atom": 247, "magnetic_order": "none"}, "notes_on_the_results": {"notes": ["The valence band comes within 0.02 eV of its top at the zone-boundary point k = (0.5, −0.5, 0) too.", "Holes, whose edge lies at the zone-boundary point k = (0.5, −0.5, 0.5): 1.12 mₑ along [110], 2.46 at 11° from [1−10] and over 29000 normal to the ab plane, with a harmonic mean of 2.30. Their band comes within 0.02 eV of that edge at the zone-boundary point k = (0.5, −0.5, 0), where the gap counts as direct. Their density-of-states mass, with all bands and valleys, is 2.90 mₑ. At the edge's own wavevector, the next band lies 0.22 eV lower. Among the states within 0.1 eV of the edge, that vertical distance falls to about 0.13 eV.", "The remaining notes are on the crystal's structure and ground state.", "Its volume ends 6% smaller than in the measured structure from which it began. The calculation leaves out thermal and zero-point expansion."]}, "run_times": {"this_property": ["r²SCAN+rVV10 single point with band energies, 5 runs (68 atoms, 18 k-points): from 25 s (bands at 58 k-points) to 98 s (bands at 320 k-points) on 16 vCPUs, summing to 4.5 min.", "BoltzTraP2, band interpolation and Boltzmann transport (68 atoms, 9 bands, 455 irreducible k-points): 6 s on 4 vCPUs (AMD EPYC).", "Together these used 72 vCPU-minutes."]}}